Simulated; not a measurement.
{"material": "amorphous Y₀.₈B₀.₂O₁.₅ on 4H-SiC", "family": "amorphous insulators on GaN and silicon carbide", "design": {"channel": "4H-SiC", "host": "Y", "guest": "B", "share": 0.2, "nitrogen": 0}, "what": "one periodic stack of amorphous Y₀.₈B₀.₂O₁.₅ and 4H-SiC(0001), with two interfaces", "formula": "Y32B8C120H24O72Si120", "method": "Quenched from the melt with the learned potential PET-MAD, and partly relaxed in r²SCAN with the channel's inner planes held. The barriers use this stack's line-up, HSE06 edges for the channel, and dielectric-dependent PBE0 edges for the vibrating glass. The channel is two mirrored halves, whose backs are capped with hydrogen and face each other across a gap.", "check_against_measurements": {"summary": "Barriers for holes were compared with 18 photoemission values from three groups, mostly of simple oxides on GaN. A change of insulator within one group's values was 0.63 eV off, against 1.03 eV for predicting no change, but among the metal oxides alone it was hardly better than predicting no change. Barriers for electrons failed the same check (1.6 eV off, no better than no change), and oxynitrides, the interface's own dipole and the other properties are unchecked.", "properties": {"barrier for holes": {"bar": "missed, with an error in a change of 0.63 eV, where 0.5 was allowed and predicting no change gives 1.03", "least_change_taken_as_resolved": "0.65 eV"}}, "failed": {"barrier for electrons": "an error in a change of 1.63 eV, against a bar of 0.50 and 1.60 for predicting no change"}}, "known_limit": "Against 12 measured cases on GaN and SiC, ten of this method's conduction edges were within about 0.8 eV, as often high as low. MgO's was about 3 eV too low, and that of an oxide of Al and Ti 1.5 eV too high. So a change in the barrier for electrons between insulators was no better than predicting none.", "caveats": ["By our own rule, a cell is partly crystallised if its cations' strongest Bragg peak is over half a perfect crystal's. Glassy ones have 0.15 to 0.4 of it, and some lie between.", "The hybrid's gaps of these glasses can miss those of real films by about 2 eV either way. Silica's is 9.9 eV against a measured 8.9 (Afanas'ev and Stesmans, 2000), and MgO's barriers on GaN are 2.3 eV for holes and 0.1 for electrons, against a measured 1.2 and 2.8 (Supardan and colleagues, 2019)."], "quench_ps": 13.8, "partly_crystallised": false, "strongest_bragg_peak_of_the_cations": 0.274, "barriers_ev": {"electrons": 0.871, "holes": 2.091}, "r2scan_gap_at_one_k_point_ev": 1.993, "largest_force_left_ev_angstrom": 0.099, "structure_from_learned_potential": {"lattice_angstrom": [[9.228, 5.328, 0.0], [-9.228, 5.328, 0.0], [0.0, 0.0, 45.332]], "sites_fractional": [["Si", 0.995, 0.5032, 0.6049], ["Si", 0.1636, 0.835, 0.6027], ["Si", 0.0021, 0.9987, 0.6032], ["Si", 0.1614, 0.3322, 0.6054], ["Si", 0.3283, 0.6649, 0.6048], ["Si", 0.3309, 0.1677, 0.6059], ["Si", 0.4997, 0.5007, 0.6051], ["Si", 0.6615, 0.8335, 0.6063], ["Si", 0.4963, 0.9995, 0.6052], ["Si", 0.6674, 0.3305, 0.6023], ["Si", 0.8304, 0.6702, 0.6047], ["Si", 0.8302, 0.1698, 0.6042], ["C", 0.1635, 0.6672, 0.5907], ["C", 0.3318, 0.0023, 0.5909], ["C", 0.1659, 0.168, 0.5909], ["C", 0.3307, 0.4984, 0.5915], ["C", 0.4963, 0.8328, 0.5913], ["C", 0.4991, 0.3325, 0.5915], ["C", 0.6638, 0.6688, 0.5911], ["C", 0.8331, 0.0014, 0.5926], ["C", 0.6633, 0.1631, 0.5895], ["C", 0.83, 0.5023, 0.5905], ["C", 0.9969, 0.8324, 0.5892], ["C", 0.9972, 0.336, 0.591], ["Si", 0.1661, 0.6666, 0.549], ["Si", 0.3334, 0.0008, 0.5491], ["Si", 0.1668, 0.167, 0.5491], ["Si", 0.333, 0.4998, 0.5494], ["Si", 0.4993, 0.8331, 0.5495], ["Si", 0.4995, 0.333, 0.5492], ["Si", 0.6659, 0.6671, 0.5493], ["Si", 0.8331, 0.0001, 0.5495], ["Si", 0.6659, 0.1656, 0.5484], ["Si", 0.833, 0.5007, 0.5488], ["Si", 0.9992, 0.833, 0.5483], ["Si", 0.9996, 0.3339, 0.5492], ["C", 0.1667, 0.5, 0.5352], ["C", 0.3333, 0.8333, 0.5352], ["C", 0.1667, 1.0, 0.5352], ["C", 0.3333, 0.3333, 0.5352], ["C", 0.5, 0.6667, 0.5352], ["C", 0.5, 0.1667, 0.5352], ["C", 0.6667, 0.5, 0.5352], ["C", 0.8333, 0.8333, 0.5352], ["C", 0.6667, 1.0, 0.5352], ["C", 0.8333, 0.3333, 0.5352], ["C", 0.0, 0.6667, 0.5352], ["C", 0.0, 0.1667, 0.5352], ["Si", 0.1667, 0.5, 0.4934], ["Si", 0.3333, 0.8333, 0.4934], ["Si", 0.1667, 1.0, 0.4934], ["Si", 0.3333, 0.3333, 0.4934], ["Si", 0.5, 0.6667, 0.4934], ["Si", 0.5, 0.1667, 0.4934], ["Si", 0.6667, 0.5, 0.4934], ["Si", 0.8333, 0.8333, 0.4934], ["Si", 0.6667, 1.0, 0.4934], ["Si", 0.8333, 0.3333, 0.4934], ["Si", 0.0, 0.6667, 0.4934], ["Si", 0.0, 0.1667, 0.4934], ["C", 0.1667, 0.6667, 0.4795], ["C", 0.3333, 0.0, 0.4795], ["C", 0.1667, 0.1667, 0.4795], ["C", 0.3333, 0.5, 0.4795], ["C", 0.5, 0.8333, 0.4795], ["C", 0.5, 0.3333, 0.4795], ["C", 0.6667, 0.6667, 0.4795], ["C", 0.8333, 0.0, 0.4795], ["C", 0.6667, 0.1667, 0.4795], ["C", 0.8333, 0.5, 0.4795], ["C", 0.0, 0.8333, 0.4795], ["C", 0.0, 0.3333, 0.4795], ["Si", 0.1667, 0.6667, 0.4379], ["Si", 0.3333, 0.0, 0.4379], ["Si", 0.1667, 0.1667, 0.4379], ["Si", 0.3333, 0.5, 0.4379], ["Si", 0.5, 0.8333, 0.4379], ["Si", 0.5, 0.3333, 0.4379], ["Si", 0.6667, 0.6667, 0.4379], ["Si", 0.8333, 0.0, 0.4379], ["Si", 0.6667, 0.1667, 0.4379], ["Si", 0.8333, 0.5, 0.4379], ["Si", 0.0, 0.8333, 0.4379], ["Si", 0.0, 0.3333, 0.4379], ["C", 1.0, 0.5, 0.4241], ["C", 0.1667, 0.8333, 0.4241], ["C", 0.0, 0.0, 0.4241], ["C", 0.1667, 0.3333, 0.4241], ["C", 0.3333, 0.6667, 0.4241], ["C", 0.3333, 0.1667, 0.4241], ["C", 0.5, 0.5, 0.4241], ["C", 0.6667, 0.8333, 0.4241], ["C", 0.5, 1.0, 0.4241], ["C", 0.6667, 0.3333, 0.4241], ["C", 0.8333, 0.6667, 0.4241], ["C", 0.8333, 0.1667, 0.4241], ["Si", 1.0, 0.5, 0.3824], ["Si", 0.1667, 0.8333, 0.3824], ["Si", 0.0, 0.0, 0.3824], ["Si", 0.1667, 0.3333, 0.3824], ["Si", 0.3333, 0.6667, 0.3824], ["Si", 0.3333, 0.1667, 0.3824], ["Si", 0.5, 0.5, 0.3824], ["Si", 0.6667, 0.8333, 0.3824], ["Si", 0.5, 1.0, 0.3824], ["Si", 0.6667, 0.3333, 0.3824], ["Si", 0.8333, 0.6667, 0.3824], ["Si", 0.8333, 0.1667, 0.3824], ["C", 0.1667, 0.6667, 0.3684], ["C", 0.3333, 0.0, 0.3684], ["C", 0.1667, 0.1667, 0.3684], ["C", 0.3333, 0.5, 0.3684], ["C", 0.5, 0.8333, 0.3684], ["C", 0.5, 0.3333, 0.3684], ["C", 0.6667, 0.6667, 0.3684], ["C", 0.8333, 0.0, 0.3684], ["C", 0.6667, 0.1667, 0.3684], ["C", 0.8333, 0.5, 0.3684], ["C", 0.0, 0.8333, 0.3684], ["C", 0.0, 0.3333, 0.3684], ["H", 0.1667, 0.6667, 0.3448], ["H", 0.3333, 0.0, 0.3448], ["H", 0.1667, 0.1667, 0.3448], ["H", 0.3333, 0.5, 0.3448], ["H", 0.5, 0.8333, 0.3448], ["H", 0.5, 0.3333, 0.3448], ["H", 0.6667, 0.6667, 0.3448], ["H", 0.8333, 0.0, 0.3448], ["H", 0.6667, 0.1667, 0.3448], ["H", 0.8333, 0.5, 0.3448], ["H", 0.0, 0.8333, 0.3448], ["H", 0.0, 0.3333, 0.3448], ["Si", 0.9988, 0.502, 0.0004], ["Si", 0.1684, 0.8361, 0.008], ["Si", 0.0072, 0.008, 0.9994], ["Si", 0.1672, 0.3371, 0.9991], ["Si", 0.3377, 0.671, 0.0003], ["Si", 0.3368, 0.1731, 0.9983], ["Si", 0.5039, 0.5035, 0.997], ["Si", 0.6688, 0.8364, 0.9993], ["Si", 0.5035, 0.0045, 0.9992], ["Si", 0.6687, 0.3359, 0.999], ["Si", 0.8346, 0.6707, 0.9996], ["Si", 0.8334, 0.1665, 0.9958], ["C", 0.1687, 0.6684, 0.0143], ["C", 0.3356, 0.0046, 0.0133], ["C", 0.1714, 0.1723, 0.0135], ["C", 0.3364, 0.5032, 0.0128], ["C", 0.5023, 0.8377, 0.0136], ["C", 0.502, 0.3366, 0.0128], ["C", 0.6678, 0.669, 0.0132], ["C", 0.8371, 0.0021, 0.0129], ["C", 0.6682, 0.1692, 0.013], ["C", 0.8337, 0.5035, 0.0137], ["C", 0.0018, 0.8373, 0.014], ["C", 0.9998, 0.3354, 0.013], ["Si", 0.1669, 0.666, 0.0565], ["Si", 0.3346, 0.0019, 0.0561], ["Si", 0.1675, 0.1684, 0.0552], ["Si", 0.3345, 0.5003, 0.0549], ["Si", 0.5013, 0.8344, 0.0553], ["Si", 0.5003, 0.3344, 0.0547], ["Si", 0.6662, 0.6665, 0.0549], ["Si", 0.834, 0.001, 0.0547], ["Si", 0.6677, 0.1671, 0.0547], ["Si", 0.8324, 0.4997, 0.0553], ["Si", 0.9992, 0.834, 0.0563], ["Si", 0.9991, 0.3326, 0.0548], ["C", 0.1667, 0.5, 0.0693], ["C", 0.3333, 0.8333, 0.0693], ["C", 0.1667, 1.0, 0.0693], ["C", 0.3333, 0.3333, 0.0693], ["C", 0.5, 0.6667, 0.0693], ["C", 0.5, 0.1667, 0.0693], ["C", 0.6667, 0.5, 0.0693], ["C", 0.8333, 0.8333, 0.0693], ["C", 0.6667, 1.0, 0.0693], ["C", 0.8333, 0.3333, 0.0693], ["C", 0.0, 0.6667, 0.0693], ["C", 0.0, 0.1667, 0.0693], ["Si", 0.1667, 0.5, 0.1111], ["Si", 0.3333, 0.8333, 0.1111], ["Si", 0.1667, 1.0, 0.1111], ["Si", 0.3333, 0.3333, 0.1111], ["Si", 0.5, 0.6667, 0.1111], ["Si", 0.5, 0.1667, 0.1111], ["Si", 0.6667, 0.5, 0.1111], ["Si", 0.8333, 0.8333, 0.1111], ["Si", 0.6667, 1.0, 0.1111], ["Si", 0.8333, 0.3333, 0.1111], ["Si", 0.0, 0.6667, 0.1111], ["Si", 0.0, 0.1667, 0.1111], ["C", 0.1667, 0.6667, 0.125], ["C", 0.3333, 0.0, 0.125], ["C", 0.1667, 0.1667, 0.125], ["C", 0.3333, 0.5, 0.125], ["C", 0.5, 0.8333, 0.125], ["C", 0.5, 0.3333, 0.125], ["C", 0.6667, 0.6667, 0.125], ["C", 0.8333, 0.0, 0.125], ["C", 0.6667, 0.1667, 0.125], ["C", 0.8333, 0.5, 0.125], ["C", 0.0, 0.8333, 0.125], ["C", 0.0, 0.3333, 0.125], ["Si", 0.1667, 0.6667, 0.1666], ["Si", 0.3333, 0.0, 0.1666], ["Si", 0.1667, 0.1667, 0.1666], ["Si", 0.3333, 0.5, 0.1666], ["Si", 0.5, 0.8333, 0.1666], ["Si", 0.5, 0.3333, 0.1666], ["Si", 0.6667, 0.6667, 0.1666], ["Si", 0.8333, 0.0, 0.1666], ["Si", 0.6667, 0.1667, 0.1666], ["Si", 0.8333, 0.5, 0.1666], ["Si", 0.0, 0.8333, 0.1666], ["Si", 0.0, 0.3333, 0.1666], ["C", 1.0, 0.5, 0.1804], ["C", 0.1667, 0.8333, 0.1804], ["C", 0.0, 0.0, 0.1804], ["C", 0.1667, 0.3333, 0.1804], ["C", 0.3333, 0.6667, 0.1804], ["C", 0.3333, 0.1667, 0.1804], ["C", 0.5, 0.5, 0.1804], ["C", 0.6667, 0.8333, 0.1804], ["C", 0.5, 1.0, 0.1804], ["C", 0.6667, 0.3333, 0.1804], ["C", 0.8333, 0.6667, 0.1804], ["C", 0.8333, 0.1667, 0.1804], ["Si", 1.0, 0.5, 0.2222], ["Si", 0.1667, 0.8333, 0.2222], ["Si", 0.0, 0.0, 0.2222], ["Si", 0.1667, 0.3333, 0.2222], ["Si", 0.3333, 0.6667, 0.2222], ["Si", 0.3333, 0.1667, 0.2222], ["Si", 0.5, 0.5, 0.2222], ["Si", 0.6667, 0.8333, 0.2222], ["Si", 0.5, 1.0, 0.2222], ["Si", 0.6667, 0.3333, 0.2222], ["Si", 0.8333, 0.6667, 0.2222], ["Si", 0.8333, 0.1667, 0.2222], ["C", 0.1667, 0.6667, 0.2361], ["C", 0.3333, 0.0, 0.2361], ["C", 0.1667, 0.1667, 0.2361], ["C", 0.3333, 0.5, 0.2361], ["C", 0.5, 0.8333, 0.2361], ["C", 0.5, 0.3333, 0.2361], ["C", 0.6667, 0.6667, 0.2361], ["C", 0.8333, 0.0, 0.2361], ["C", 0.6667, 0.1667, 0.2361], ["C", 0.8333, 0.5, 0.2361], ["C", 0.0, 0.8333, 0.2361], ["C", 0.0, 0.3333, 0.2361], ["H", 0.1667, 0.6667, 0.2597], ["H", 0.3333, 0.0, 0.2597], ["H", 0.1667, 0.1667, 0.2597], ["H", 0.3333, 0.5, 0.2597], ["H", 0.5, 0.8333, 0.2597], ["H", 0.5, 0.3333, 0.2597], ["H", 0.6667, 0.6667, 0.2597], ["H", 0.8333, 0.0, 0.2597], ["H", 0.6667, 0.1667, 0.2597], ["H", 0.8333, 0.5, 0.2597], ["H", 0.0, 0.8333, 0.2597], ["H", 0.0, 0.3333, 0.2597], ["O", 0.3137, 0.6584, 0.6407], ["Y", 0.2592, 0.376, 0.8044], ["O", 0.6559, 0.8369, 0.6422], ["Y", 0.1761, 0.1977, 0.679], ["O", 0.6376, 0.4417, 0.7513], ["Y", 0.1391, 0.494, 0.6713], ["O", 0.3039, 0.4464, 0.9076], ["O", 0.6221, 0.8203, 0.7041], ["O", 0.3376, 0.153, 0.8996], ["O", 0.0551, 0.4273, 0.8365], ["O", 0.4387, 0.6066, 0.834], ["O", 0.9616, 0.4981, 0.7063], ["Y", 0.0604, 0.6012, 0.8092], ["O", 0.9943, 0.4794, 0.9029], ["O", 0.1531, 0.8464, 0.639], ["O", 0.5269, 0.0077, 0.8983], ["Y", 0.8539, 0.7168, 0.8606], ["Y", 0.4701, 0.151, 0.6764], ["O", 0.8583, 0.1647, 0.8583], ["O", 0.2857, 0.647, 0.7045], ["O", 0.3306, 0.6769, 0.9644], ["Y", 0.7857, 0.3501, 0.7364], ["O", 0.9072, 0.6851, 0.7901], ["O", 0.8809, 0.399, 0.7808], ["O", 0.9408, 0.0744, 0.6969], ["Y", 0.043, 0.0892, 0.8557], ["O", 0.4498, 0.3358, 0.8044], ["O", 0.2918, 0.7118, 0.9015], ["B", 0.5445, 0.0991, 0.8329], ["O", 0.8037, 0.673, 0.9073], ["O", 0.6276, 0.7907, 0.9045], ["O", 0.9839, 0.5072, 0.6409], ["O", 0.8169, 0.1829, 0.6408], ["Y", 0.1712, 0.5207, 0.7408], ["Y", 0.8729, 0.2117, 0.8082], ["B", 0.4786, 0.4452, 0.6691], ["O", 0.3418, 0.1709, 0.9622], ["O", 0.1667, 0.338, 0.963], ["O", 0.8373, 0.685, 0.6406], ["Y", 0.8401, 0.5131, 0.9335], ["O", 0.8478, 0.6871, 0.9639], ["B", 0.7439, 0.2406, 0.6547], ["Y", 0.8463, 0.8722, 0.934], ["O", 0.0816, 0.8887, 0.86], ["O", 0.3257, 0.4175, 0.753], ["O", 0.4425, 0.8984, 0.7644], ["O", 0.5124, 0.5012, 0.6407], ["Y", 0.8428, 0.3606, 0.8688], ["O", 0.5704, 0.528, 0.8642], ["Y", 0.2422, 0.5355, 0.8666], ["Y", 0.6817, 0.9594, 0.8697], ["Y", 0.4357, 0.2807, 0.8591], ["O", 0.7182, 0.2407, 0.6838], ["O", 0.0535, 0.1712, 0.8065], ["Y", 0.1869, 0.1888, 0.9306], ["O", 0.0944, 0.7094, 0.7576], ["O", 0.369, 0.4429, 0.6845], ["O", 0.0273, 0.0105, 0.9636], ["B", 0.997, 0.7534, 0.7661], ["O", 0.3048, 0.1486, 0.7096], ["O", 0.6653, 0.3566, 0.8994], ["O", 0.5658, 0.981, 0.8306], ["O", 0.6728, 0.3425, 0.9628], ["Y", 0.5672, 0.6006, 0.7279], ["O", 0.9928, 0.8678, 0.7538], ["O", 0.8257, 0.156, 0.961], ["O", 0.2616, 0.736, 0.8375], ["O", 0.0863, 0.3205, 0.7069], ["O", 0.1474, 0.324, 0.6412], ["Y", 0.1663, 0.5126, 0.935], ["O", 0.612, 0.7489, 0.7648], ["Y", 0.8132, 0.8508, 0.6771], ["O", 0.762, 0.0162, 0.7836], ["O", 0.3251, 0.1698, 0.6423], ["Y", 0.4345, 0.7713, 0.8026], ["B", 0.4464, 0.0279, 0.7606], ["O", 0.3987, 0.9514, 0.7002], ["Y", 0.4878, 0.8421, 0.9329], ["O", 0.6596, 0.8318, 0.9633], ["B", 0.5578, 0.5905, 0.8387], ["Y", 0.4581, 0.8174, 0.6741], ["Y", 0.1965, 0.9054, 0.7237], ["Y", 0.6546, 0.9661, 0.7421], ["O", 0.564, 0.3972, 0.6824], ["O", 0.8219, 0.8958, 0.8423], ["O", 0.6691, 0.6375, 0.8189], ["Y", 0.518, 0.1752, 0.9296], ["O", 0.6838, 0.3154, 0.6387], ["O", 0.7635, 0.6622, 0.7017], ["O", 0.2381, 0.5741, 0.7869], ["O", 0.9911, 0.0503, 0.9035], ["O", 0.4894, 0.0039, 0.9633], ["Y", 0.8187, 0.8519, 0.7916], ["B", 0.0826, 0.9039, 0.6537], ["Y", 0.5464, 0.5577, 0.9147], ["O", 0.0671, 0.8994, 0.683], ["O", 0.8586, 0.1862, 0.7321], ["Y", 0.4082, 0.2673, 0.7536], ["O", 0.0066, 0.5209, 0.9648], ["O", 0.6583, 0.2403, 0.8288], ["Y", 0.2834, 0.8917, 0.8725], ["O", 0.3231, 0.0345, 0.7638], ["O", 0.5109, 0.5068, 0.9611], ["O", 0.2503, 0.3068, 0.8521], ["O", 0.4117, 0.0755, 0.8412], ["B", 0.9564, 0.192, 0.7123], ["O", 0.862, 0.5352, 0.8401], ["Y", 0.8117, 0.5241, 0.6743], ["O", 0.0209, 0.9838, 0.64], ["O", 0.4956, 0.0049, 0.6412], ["O", 0.5741, 0.1458, 0.7506], ["Y", 0.6976, 0.4527, 0.8007]]}, "structure_after_r2scan": {"lattice_angstrom": [[9.228, 5.328, 0.0], [-9.228, 5.328, 0.0], [0.0, 0.0, 45.332]], "sites_fractional": [["Si", 0.9954, 0.5013, 0.6051], ["Si", 0.1642, 0.8333, 0.6028], ["Si", 0.0023, 0.9967, 0.6036], ["Si", 0.1616, 0.3299, 0.6055], ["Si", 0.3283, 0.6629, 0.605], ["Si", 0.3311, 0.166, 0.606], ["Si", 0.5002, 0.4987, 0.6053], ["Si", 0.6617, 0.8314, 0.6065], ["Si", 0.4964, 0.9974, 0.6053], ["Si", 0.6671, 0.3287, 0.6025], ["Si", 0.8305, 0.6681, 0.6048], ["Si", 0.8307, 0.1681, 0.6044], ["C", 0.1637, 0.6658, 0.5909], ["C", 0.3321, 0.0007, 0.591], ["C", 0.1656, 0.166, 0.5912], ["C", 0.3312, 0.4967, 0.5918], ["C", 0.4964, 0.831, 0.5915], ["C", 0.4993, 0.3311, 0.5916], ["C", 0.6639, 0.6669, 0.5913], ["C", 0.8333, 0.9997, 0.593], ["C", 0.6636, 0.1618, 0.5897], ["C", 0.8301, 0.5004, 0.5907], ["C", 0.9973, 0.831, 0.5894], ["C", 0.9977, 0.3343, 0.5912], ["Si", 0.1661, 0.6663, 0.5491], ["Si", 0.3335, 0.0004, 0.5492], ["Si", 0.1667, 0.1666, 0.5492], ["Si", 0.3331, 0.4994, 0.5496], ["Si", 0.4993, 0.8326, 0.5496], ["Si", 0.4996, 0.3327, 0.5493], ["Si", 0.6659, 0.6667, 0.5495], ["Si", 0.8333, 0.9998, 0.5497], ["Si", 0.6659, 0.1652, 0.5486], ["Si", 0.8329, 0.5004, 0.549], ["Si", 0.9992, 0.8326, 0.5484], ["Si", 0.9996, 0.3337, 0.5493], ["C", 0.1667, 0.5, 0.5352], ["C", 0.3333, 0.8333, 0.5352], ["C", 0.1667, 1.0, 0.5352], ["C", 0.3333, 0.3333, 0.5352], ["C", 0.5, 0.6667, 0.5352], ["C", 0.5, 0.1667, 0.5352], ["C", 0.6667, 0.5, 0.5352], ["C", 0.8333, 0.8333, 0.5352], ["C", 0.6667, 1.0, 0.5352], ["C", 0.8333, 0.3333, 0.5352], ["C", 0.0, 0.6667, 0.5352], ["C", 0.0, 0.1667, 0.5352], ["Si", 0.1667, 0.5, 0.4934], ["Si", 0.3333, 0.8333, 0.4934], ["Si", 0.1667, 1.0, 0.4934], ["Si", 0.3333, 0.3333, 0.4934], ["Si", 0.5, 0.6667, 0.4934], ["Si", 0.5, 0.1667, 0.4934], ["Si", 0.6667, 0.5, 0.4934], ["Si", 0.8333, 0.8333, 0.4934], ["Si", 0.6667, 1.0, 0.4934], ["Si", 0.8333, 0.3333, 0.4934], ["Si", 0.0, 0.6667, 0.4934], ["Si", 0.0, 0.1667, 0.4934], ["C", 0.1667, 0.6667, 0.4795], ["C", 0.3333, 0.0, 0.4795], ["C", 0.1667, 0.1667, 0.4795], ["C", 0.3333, 0.5, 0.4795], ["C", 0.5, 0.8333, 0.4795], ["C", 0.5, 0.3333, 0.4795], ["C", 0.6667, 0.6667, 0.4795], ["C", 0.8333, 0.0, 0.4795], ["C", 0.6667, 0.1667, 0.4795], ["C", 0.8333, 0.5, 0.4795], ["C", 0.0, 0.8333, 0.4795], ["C", 0.0, 0.3333, 0.4795], ["Si", 0.1667, 0.6667, 0.4379], ["Si", 0.3333, 0.0, 0.4379], ["Si", 0.1667, 0.1667, 0.4379], ["Si", 0.3333, 0.5, 0.4379], ["Si", 0.5, 0.8333, 0.4379], ["Si", 0.5, 0.3333, 0.4379], ["Si", 0.6667, 0.6667, 0.4379], ["Si", 0.8333, 0.0, 0.4379], ["Si", 0.6667, 0.1667, 0.4379], ["Si", 0.8333, 0.5, 0.4379], ["Si", 0.0, 0.8333, 0.4379], ["Si", 0.0, 0.3333, 0.4379], ["C", 1.0, 0.5, 0.4241], ["C", 0.1667, 0.8333, 0.4241], ["C", 0.0, 0.0, 0.4241], ["C", 0.1667, 0.3333, 0.4241], ["C", 0.3333, 0.6667, 0.4241], ["C", 0.3333, 0.1667, 0.4241], ["C", 0.5, 0.5, 0.4241], ["C", 0.6667, 0.8333, 0.4241], ["C", 0.5, 1.0, 0.4241], ["C", 0.6667, 0.3333, 0.4241], ["C", 0.8333, 0.6667, 0.4241], ["C", 0.8333, 0.1667, 0.4241], ["Si", 1.0, 0.5, 0.3824], ["Si", 0.1667, 0.8333, 0.3824], ["Si", 0.0, 0.0, 0.3824], ["Si", 0.1667, 0.3333, 0.3824], ["Si", 0.3333, 0.6667, 0.3824], ["Si", 0.3333, 0.1667, 0.3824], ["Si", 0.5, 0.5, 0.3824], ["Si", 0.6667, 0.8333, 0.3824], ["Si", 0.5, 1.0, 0.3824], ["Si", 0.6667, 0.3333, 0.3824], ["Si", 0.8333, 0.6667, 0.3824], ["Si", 0.8333, 0.1667, 0.3824], ["C", 0.1667, 0.6667, 0.3684], ["C", 0.3333, 0.0, 0.3684], ["C", 0.1667, 0.1667, 0.3684], ["C", 0.3333, 0.5, 0.3684], ["C", 0.5, 0.8333, 0.3684], ["C", 0.5, 0.3333, 0.3684], ["C", 0.6667, 0.6667, 0.3684], ["C", 0.8333, 0.0, 0.3684], ["C", 0.6667, 0.1667, 0.3684], ["C", 0.8333, 0.5, 0.3684], ["C", 0.0, 0.8333, 0.3684], ["C", 0.0, 0.3333, 0.3684], ["H", 0.1667, 0.6667, 0.3448], ["H", 0.3333, 0.0, 0.3448], ["H", 0.1667, 0.1667, 0.3448], ["H", 0.3333, 0.5, 0.3448], ["H", 0.5, 0.8333, 0.3448], ["H", 0.5, 0.3333, 0.3448], ["H", 0.6667, 0.6667, 0.3448], ["H", 0.8333, 0.0, 0.3448], ["H", 0.6667, 0.1667, 0.3448], ["H", 0.8333, 0.5, 0.3448], ["H", 0.0, 0.8333, 0.3448], ["H", 0.0, 0.3333, 0.3448], ["Si", 0.9997, 0.5002, 0.0006], ["Si", 0.168, 0.8343, 0.0082], ["Si", 0.0057, 0.0048, 0.9996], ["Si", 0.1668, 0.3336, 0.9994], ["Si", 0.3368, 0.6681, 0.0006], ["Si", 0.3361, 0.17, 0.9985], ["Si", 0.5033, 0.5024, 0.9973], ["Si", 0.6705, 0.8356, 0.9995], ["Si", 0.5023, 0.0003, 0.9995], ["Si", 0.6666, 0.3327, 0.9991], ["Si", 0.8348, 0.667, 0.9998], ["Si", 0.8338, 0.1676, 0.9958], ["C", 0.1686, 0.6672, 0.0145], ["C", 0.3355, 0.0024, 0.0135], ["C", 0.1705, 0.1691, 0.0135], ["C", 0.3357, 0.5008, 0.013], ["C", 0.5025, 0.8348, 0.0137], ["C", 0.5013, 0.3351, 0.0128], ["C", 0.6685, 0.6677, 0.0132], ["C", 0.8371, 0.0022, 0.0128], ["C", 0.6672, 0.1669, 0.013], ["C", 0.8333, 0.5001, 0.0136], ["C", 0.001, 0.8348, 0.0142], ["C", 0.0006, 0.334, 0.0132], ["Si", 0.1669, 0.6659, 0.0565], ["Si", 0.3344, 0.0013, 0.0561], ["Si", 0.1674, 0.1677, 0.0551], ["Si", 0.3343, 0.4999, 0.0549], ["Si", 0.5013, 0.8337, 0.0553], ["Si", 0.4999, 0.334, 0.0547], ["Si", 0.6664, 0.6661, 0.0549], ["Si", 0.8341, 0.0011, 0.0546], ["Si", 0.6673, 0.1665, 0.0546], ["Si", 0.8322, 0.4989, 0.0552], ["Si", 0.9991, 0.8335, 0.0563], ["Si", 0.9991, 0.3324, 0.0548], ["C", 0.1667, 0.5, 0.0693], ["C", 0.3333, 0.8333, 0.0693], ["C", 0.1667, 1.0, 0.0693], ["C", 0.3333, 0.3333, 0.0693], ["C", 0.5, 0.6667, 0.0693], ["C", 0.5, 0.1667, 0.0693], ["C", 0.6667, 0.5, 0.0693], ["C", 0.8333, 0.8333, 0.0693], ["C", 0.6667, 1.0, 0.0693], ["C", 0.8333, 0.3333, 0.0693], ["C", 0.0, 0.6667, 0.0693], ["C", 0.0, 0.1667, 0.0693], ["Si", 0.1667, 0.5, 0.1111], ["Si", 0.3333, 0.8333, 0.1111], ["Si", 0.1667, 1.0, 0.1111], ["Si", 0.3333, 0.3333, 0.1111], ["Si", 0.5, 0.6667, 0.1111], ["Si", 0.5, 0.1667, 0.1111], ["Si", 0.6667, 0.5, 0.1111], ["Si", 0.8333, 0.8333, 0.1111], ["Si", 0.6667, 1.0, 0.1111], ["Si", 0.8333, 0.3333, 0.1111], ["Si", 0.0, 0.6667, 0.1111], ["Si", 0.0, 0.1667, 0.1111], ["C", 0.1667, 0.6667, 0.125], ["C", 0.3333, 0.0, 0.125], ["C", 0.1667, 0.1667, 0.125], ["C", 0.3333, 0.5, 0.125], ["C", 0.5, 0.8333, 0.125], ["C", 0.5, 0.3333, 0.125], ["C", 0.6667, 0.6667, 0.125], ["C", 0.8333, 0.0, 0.125], ["C", 0.6667, 0.1667, 0.125], ["C", 0.8333, 0.5, 0.125], ["C", 0.0, 0.8333, 0.125], ["C", 0.0, 0.3333, 0.125], ["Si", 0.1667, 0.6667, 0.1666], ["Si", 0.3333, 0.0, 0.1666], ["Si", 0.1667, 0.1667, 0.1666], ["Si", 0.3333, 0.5, 0.1666], ["Si", 0.5, 0.8333, 0.1666], ["Si", 0.5, 0.3333, 0.1666], ["Si", 0.6667, 0.6667, 0.1666], ["Si", 0.8333, 0.0, 0.1666], ["Si", 0.6667, 0.1667, 0.1666], ["Si", 0.8333, 0.5, 0.1666], ["Si", 0.0, 0.8333, 0.1666], ["Si", 0.0, 0.3333, 0.1666], ["C", 1.0, 0.5, 0.1804], ["C", 0.1667, 0.8333, 0.1804], ["C", 0.0, 0.0, 0.1804], ["C", 0.1667, 0.3333, 0.1804], ["C", 0.3333, 0.6667, 0.1804], ["C", 0.3333, 0.1667, 0.1804], ["C", 0.5, 0.5, 0.1804], ["C", 0.6667, 0.8333, 0.1804], ["C", 0.5, 1.0, 0.1804], ["C", 0.6667, 0.3333, 0.1804], ["C", 0.8333, 0.6667, 0.1804], ["C", 0.8333, 0.1667, 0.1804], ["Si", 1.0, 0.5, 0.2222], ["Si", 0.1667, 0.8333, 0.2222], ["Si", 0.0, 0.0, 0.2222], ["Si", 0.1667, 0.3333, 0.2222], ["Si", 0.3333, 0.6667, 0.2222], ["Si", 0.3333, 0.1667, 0.2222], ["Si", 0.5, 0.5, 0.2222], ["Si", 0.6667, 0.8333, 0.2222], ["Si", 0.5, 1.0, 0.2222], ["Si", 0.6667, 0.3333, 0.2222], ["Si", 0.8333, 0.6667, 0.2222], ["Si", 0.8333, 0.1667, 0.2222], ["C", 0.1667, 0.6667, 0.2361], ["C", 0.3333, 0.0, 0.2361], ["C", 0.1667, 0.1667, 0.2361], ["C", 0.3333, 0.5, 0.2361], ["C", 0.5, 0.8333, 0.2361], ["C", 0.5, 0.3333, 0.2361], ["C", 0.6667, 0.6667, 0.2361], ["C", 0.8333, 0.0, 0.2361], ["C", 0.6667, 0.1667, 0.2361], ["C", 0.8333, 0.5, 0.2361], ["C", 0.0, 0.8333, 0.2361], ["C", 0.0, 0.3333, 0.2361], ["H", 0.1667, 0.6667, 0.2597], ["H", 0.3333, 0.0, 0.2597], ["H", 0.1667, 0.1667, 0.2597], ["H", 0.3333, 0.5, 0.2597], ["H", 0.5, 0.8333, 0.2597], ["H", 0.5, 0.3333, 0.2597], ["H", 0.6667, 0.6667, 0.2597], ["H", 0.8333, 0.0, 0.2597], ["H", 0.6667, 0.1667, 0.2597], ["H", 0.8333, 0.5, 0.2597], ["H", 0.0, 0.8333, 0.2597], ["H", 0.0, 0.3333, 0.2597], ["O", 0.3134, 0.6545, 0.641], ["Y", 0.2635, 0.3595, 0.8039], ["O", 0.6557, 0.8325, 0.6425], ["Y", 0.1773, 0.1926, 0.6788], ["O", 0.6426, 0.4299, 0.7515], ["Y", 0.1392, 0.4881, 0.6711], ["O", 0.3022, 0.4279, 0.9081], ["O", 0.6205, 0.8083, 0.7047], ["O", 0.3358, 0.1366, 0.9], ["O", 0.0559, 0.4096, 0.8371], ["O", 0.4381, 0.5832, 0.8331], ["O", 0.9624, 0.4914, 0.7066], ["Y", 0.0633, 0.5842, 0.8099], ["O", 0.9924, 0.4622, 0.9035], ["O", 0.1545, 0.843, 0.6392], ["O", 0.5317, 0.9933, 0.8988], ["Y", 0.8546, 0.6972, 0.8605], ["Y", 0.4687, 0.1436, 0.6761], ["O", 0.8629, 0.1472, 0.8586], ["O", 0.2837, 0.6415, 0.7048], ["O", 0.3287, 0.6704, 0.9646], ["Y", 0.7866, 0.3376, 0.7358], ["O", 0.9133, 0.671, 0.7911], ["O", 0.8862, 0.3839, 0.7804], ["O", 0.9439, 0.0658, 0.6969], ["Y", 0.0463, 0.0696, 0.8557], ["O", 0.4547, 0.3184, 0.8049], ["O", 0.2949, 0.695, 0.9015], ["B", 0.5486, 0.0791, 0.8333], ["O", 0.8054, 0.6553, 0.9071], ["O", 0.6277, 0.7719, 0.905], ["O", 0.9848, 0.5036, 0.6412], ["O", 0.817, 0.1804, 0.6411], ["Y", 0.1663, 0.5138, 0.7407], ["Y", 0.8772, 0.1961, 0.8085], ["B", 0.4786, 0.4398, 0.6692], ["O", 0.3401, 0.1638, 0.9624], ["O", 0.1671, 0.3302, 0.9634], ["O", 0.8377, 0.6816, 0.6409], ["Y", 0.8394, 0.4975, 0.934], ["O", 0.8491, 0.6777, 0.964], ["B", 0.7432, 0.2372, 0.6548], ["Y", 0.8461, 0.853, 0.9342], ["O", 0.0836, 0.8677, 0.8604], ["O", 0.3354, 0.4063, 0.7534], ["O", 0.4453, 0.8874, 0.7662], ["O", 0.5147, 0.4983, 0.6411], ["Y", 0.8432, 0.3411, 0.8695], ["O", 0.5711, 0.5105, 0.8641], ["Y", 0.2446, 0.5154, 0.8667], ["Y", 0.6868, 0.9426, 0.8703], ["Y", 0.4386, 0.2625, 0.8596], ["O", 0.7178, 0.2376, 0.6841], ["O", 0.0581, 0.1562, 0.8068], ["Y", 0.1837, 0.1774, 0.9309], ["O", 0.0991, 0.6969, 0.7578], ["O", 0.369, 0.4379, 0.6847], ["O", 0.0228, 0.0023, 0.9637], ["B", 0.0007, 0.739, 0.7666], ["O", 0.3036, 0.1377, 0.7094], ["O", 0.6622, 0.3402, 0.8994], ["O", 0.5681, 0.9596, 0.8314], ["O", 0.6668, 0.3359, 0.9628], ["Y", 0.5639, 0.5865, 0.7278], ["O", 0.994, 0.852, 0.7544], ["O", 0.8298, 0.1676, 0.961], ["O", 0.2652, 0.716, 0.8378], ["O", 0.0848, 0.3125, 0.7073], ["O", 0.1471, 0.3195, 0.6414], ["Y", 0.1673, 0.5025, 0.9354], ["O", 0.608, 0.7336, 0.7656], ["Y", 0.8119, 0.8421, 0.6771], ["O", 0.7684, 0.0015, 0.7835], ["O", 0.3262, 0.1673, 0.6425], ["Y", 0.4369, 0.7509, 0.8024], ["B", 0.4467, 0.0149, 0.7614], ["O", 0.4056, 0.9468, 0.7012], ["Y", 0.4912, 0.8296, 0.9337], ["O", 0.6673, 0.8342, 0.9634], ["B", 0.5582, 0.5691, 0.838], ["Y", 0.4602, 0.8115, 0.6741], ["Y", 0.1966, 0.8939, 0.7232], ["Y", 0.6539, 0.9522, 0.7428], ["O", 0.5628, 0.3911, 0.6828], ["O", 0.8251, 0.8775, 0.8422], ["O", 0.6715, 0.6185, 0.8187], ["Y", 0.5156, 0.1611, 0.9302], ["O", 0.6829, 0.3122, 0.6391], ["O", 0.763, 0.6539, 0.7021], ["O", 0.2382, 0.5559, 0.7869], ["O", 0.9892, 0.0313, 0.9032], ["O", 0.4871, 0.9928, 0.9635], ["Y", 0.8194, 0.8339, 0.7914], ["B", 0.0804, 0.8964, 0.6538], ["Y", 0.546, 0.5383, 0.9146], ["O", 0.0635, 0.8865, 0.6832], ["O", 0.8558, 0.1722, 0.7319], ["Y", 0.414, 0.2538, 0.7535], ["O", 0.0105, 0.5185, 0.9648], ["O", 0.663, 0.2193, 0.8287], ["Y", 0.2867, 0.8721, 0.8726], ["O", 0.3221, 0.02, 0.7635], ["O", 0.5105, 0.508, 0.9613], ["O", 0.2531, 0.2892, 0.8522], ["O", 0.4168, 0.058, 0.8418], ["B", 0.9562, 0.1817, 0.7123], ["O", 0.8623, 0.5146, 0.8403], ["Y", 0.8127, 0.5192, 0.6743], ["O", 0.0213, 0.9793, 0.6407], ["O", 0.4958, 0.0006, 0.6414], ["O", 0.5757, 0.1349, 0.7524], ["Y", 0.7016, 0.4344, 0.8008]]}, "definitions": "The barrier for holes is the channel's valence edge less the insulator's, and that for electrons is the insulator's conduction edge less the channel's. By our own rule, the glass's valence edge passes over one filled level for every 20 anions, which in oxides usually puts it 0.2 to 0.7 eV under the highest, and with nitrogen can put it further. Its conduction edge passes over up to as many empty levels that are spread over fewer than ten atoms.", "run_times": ["r²SCAN and HSE06 on the channel's crystal (8 atoms): 8 s on 16 vCPUs (Intel Xeon).", "melt, quench and vibrations of the glass with PET-MAD, 6 runs (100 atoms): 907 to 968 s each on 4 vCPUs (Intel Xeon).", "r²SCAN relaxation of the glass in the DFT code, 6 runs (100 atoms): 92 to 464 s each on 16 vCPUs (AMD EPYC, Intel Xeon).", "levels of the glass in the DFT code, once with HSE06 and twice with dielectric-dependent PBE0, 6 runs (100 atoms): 196 to 310 s each on 16 vCPUs (AMD EPYC, Intel Xeon).", "melt and quench of the insulator on the channel with PET-MAD, 10 runs (280 atoms): 703 to 1,833 s each on 16 vCPUs (AMD EPYC).", "r²SCAN relaxation of the stack in the DFT code, 10 runs (376 atoms): 178 to 495 s each on 16 vCPUs (AMD EPYC, Intel Xeon)."]}